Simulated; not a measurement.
{"series": "Zr(CH3O)(MeCp)* → Zr(MeCp)* + CH3O* (MeCp is methylcyclopentadienyl, C6H7), on the clean faces of conductors", "what_changes": "the face", "about": "These values are gathered from the members' own records, and the series may have further members that aren't given here. A pair of members is compared in the methods that have both. The methods disagree on it if two put it in opposite orders, each by more than any stated margin, and it's otherwise too close to tell if one is within that margin. Signs are counted likewise. A percentage is null where the mean size is within the margin. Agreement between methods doesn't show that they're right.", "quantities": [{"quantity": "the reaction's energy, in eV", "methods_and_checks": ["Plane-wave PAW DFT. rev-vdW-DF2 made the structures and vibrations, from starts that learned potentials proposed, and r²SCAN+rVV10, optB88-vdW and RPBE are single points on those structures. optB88-vdW is close kin to rev-vdW-DF2, so their agreement shows little, and RPBE has no dispersion, so it binds large fragments too weakly. A star marks what is adsorbed. Each fragment is alone in its cell on a clean face, where a film that grows is crowded and rough. Energies are electronic, with no zero-point energy unless they say so. Against 9 binding energies of H, O and small molecules on Ru, Rh and Ir, derived from measurements, the mean absolute error was 0.33 eV (29% of the mean size) in rev-vdW-DF2, 0.49 (43%) in r²SCAN+rVV10, 0.33 (29%) in optB88-vdW and 0.29 (25%) in RPBE. In rev-vdW-DF2, all of them were too strong. RPBE's error is mostly that of NH₃ and two alkanes, which it binds too weakly or not at all. In rev-vdW-DF2, 7 differences between them of over 0.2 eV (0.61 on average) were 25% off, and 100% had the right sign. So rev-vdW-DF2 missed our pass mark (0.2 eV and 25%, with differences under 50% off and 85% right in sign). Trends between faces are barely tested. No measured case had a halogen, a precursor or a large ligand, or was on Mo or a compound. In all 26 whole reactions that were checked against tabulated enthalpies (of metal halides, carbonyls and RuO₄), all four methods put the way from the gaseous precursor to the film too far uphill, by a mean 1.6 to 1.9 eV a molecule (47% to 57% of the mean size). Their spread doesn't show this error, and how it's shared among the steps is unknown."], "members": [{"member": "D0₂₃-ZrAl₃(110)", "rev-vdW-DF2": -0.09, "r²SCAN+rVV10": -0.08, "optB88-vdW": -0.08, "RPBE": -0.27}, {"member": "ZrSi₂(021)", "rev-vdW-DF2": -0.3, "r²SCAN+rVV10": -0.36, "optB88-vdW": -0.28, "RPBE": -0.42}], "agreement": {"margin": 0.05, "all methods but RPBE": {"on_each_member's_sign": {"agree": 2, "disagree": 0}, "on_each_pair's_order": {"agree": 1, "disagree": 0}}, "all methods": {"on_each_member's_sign": {"agree": 2, "disagree": 0}, "on_each_pair's_order": {"agree": 1, "disagree": 0}}, "r²SCAN+rVV10 against rev-vdW-DF2": {"on_each_member's_sign": {"agree": 2, "disagree": 0}, "on_each_pair's_order": {"agree": 1, "disagree": 0}, "mean_difference": -0.025, "mean_absolute_difference_as_percent_of_the_mean_size": 17.9, "mean_absolute_difference_in_changes_between_members_as_percent_of_their_mean_size": 33.3}, "optB88-vdW against rev-vdW-DF2": {"on_each_member's_sign": {"agree": 2, "disagree": 0}, "on_each_pair's_order": {"agree": 1, "disagree": 0}, "mean_difference": 0.015, "mean_absolute_difference_as_percent_of_the_mean_size": 7.7, "mean_absolute_difference_in_changes_between_members_as_percent_of_their_mean_size": 4.8}, "RPBE against rev-vdW-DF2": {"on_each_member's_sign": {"agree": 2, "disagree": 0}, "on_each_pair's_order": {"agree": 1, "disagree": 0}, "mean_difference": -0.15, "mean_absolute_difference_as_percent_of_the_mean_size": 76.9, "mean_absolute_difference_in_changes_between_members_as_percent_of_their_mean_size": 28.6}}}, {"quantity": "the barrier, as the rise from the reactants to the highest of them, the top and the products, in eV", "methods_and_checks": ["Plane-wave PAW DFT. rev-vdW-DF2 made the structures and vibrations, from starts that learned potentials proposed, and r²SCAN+rVV10, optB88-vdW and RPBE are single points on those structures. optB88-vdW is close kin to rev-vdW-DF2, so their agreement shows little, and RPBE has no dispersion, so it binds large fragments too weakly. A star marks what is adsorbed. Each fragment is alone in its cell on a clean face, where a film that grows is crowded and rough. Energies are electronic, with no zero-point energy unless they say so. Against 15 barriers of small molecules on Ru, Rh, Ir and NiAl, derived from measurements (three are those of functionals that match molecular beams, one of them RPBE), the mean absolute error was 0.41 eV (46% of the mean size) in rev-vdW-DF2, 0.50 (55%) in r²SCAN+rVV10, 0.35 (39%) in optB88-vdW and 0.16 (18%) in RPBE. On average rev-vdW-DF2 put the 7 from the gas 0.56 eV (77%) too low, the 5 splittings on the surface 0.29 eV (31%) too low and the 3 recombinations 0.28 eV (22%) too high. In rev-vdW-DF2, 29 differences between them of over 0.2 eV (0.87 on average) were 58% off, and 86% had the right sign. So rev-vdW-DF2 missed our pass mark (0.2 eV and 25%, with differences under 50% off and 85% right in sign). RPBE met it. Trends between faces are barely tested. No measured case had a halogen, a precursor or a large ligand, or was on Mo or a silicide. In all 26 whole reactions that were checked against tabulated enthalpies (of metal halides, carbonyls and RuO₄), all four methods put the way from the gaseous precursor to the film too far uphill, by a mean 1.6 to 1.9 eV a molecule (47% to 57% of the mean size). Their spread doesn't show this error, and how it's shared among the steps is unknown."], "members": [{"member": "D0₂₃-ZrAl₃(110)", "rev-vdW-DF2": 0.82, "r²SCAN+rVV10": 0.93, "optB88-vdW": 0.83, "RPBE": 0.74}, {"member": "ZrSi₂(021)", "rev-vdW-DF2": 0.69, "r²SCAN+rVV10": 0.7, "optB88-vdW": 0.69, "RPBE": 0.45}], "agreement": {"margin": 0.05, "all methods but RPBE": {"on_each_member's_sign": {"agree": 2, "disagree": 0}, "on_each_pair's_order": {"agree": 1, "disagree": 0}}, "all methods": {"on_each_member's_sign": {"agree": 2, "disagree": 0}, "on_each_pair's_order": {"agree": 1, "disagree": 0}}, "r²SCAN+rVV10 against rev-vdW-DF2": {"on_each_member's_sign": {"agree": 2, "disagree": 0}, "on_each_pair's_order": {"agree": 1, "disagree": 0}, "mean_difference": 0.06, "mean_absolute_difference_as_percent_of_the_mean_size": 7.9, "mean_absolute_difference_in_changes_between_members_as_percent_of_their_mean_size": 76.9}, "optB88-vdW against rev-vdW-DF2": {"on_each_member's_sign": {"agree": 2, "disagree": 0}, "on_each_pair's_order": {"agree": 1, "disagree": 0}, "mean_difference": 0.005, "mean_absolute_difference_as_percent_of_the_mean_size": 0.7, "mean_absolute_difference_in_changes_between_members_as_percent_of_their_mean_size": 7.7}, "RPBE against rev-vdW-DF2": {"on_each_member's_sign": {"agree": 2, "disagree": 0}, "on_each_pair's_order": {"agree": 1, "disagree": 0}, "mean_difference": -0.16, "mean_absolute_difference_as_percent_of_the_mean_size": 21.2, "mean_absolute_difference_in_changes_between_members_as_percent_of_their_mean_size": 123.1}}}]}